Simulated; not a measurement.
{"formula": "WCrIr6", "space_group": "P-6m2", "property": "plasma frequency and Fermi velocity", "method": {"name": "r²SCAN", "program": "The DFT code and BoltzTraP2 26.3.1", "known_error": "In our tests on 28 metals, its plasma frequencies missed the measured ones by 13% in the median and were mostly too high, most of all in the magnets Fe and FeSn, at 1.7 and 2.6 times the measured."}, "notes": ["BoltzTraP2 interpolated the bands from 152 irreducible k-points. The sums over the Fermi surface are at 300 K, without spin–orbit coupling. The plasma frequency is Drude's, unscreened. All electrons are taken to have one mean free path λ, which isn't calculated. Correlations that make electrons heavier are left out.", "These are the figures of the magnetic order that is given, and can change much with that order.", "The remaining notes are on the crystal's structure and ground state.", "r²SCAN puts the magnetic metals Cr, Fe and Co too low in energy beside many of their compounds, so one that has been made can seem unstable, most of all where that element is among its competing phases.", "r²SCAN can give a metal moments that are too large, or that the real one lacks, and can choose the wrong order."], "values": {"plasma_frequency_eV": 5.12, "rms_fermi_velocity_1e5_m_per_s": 4.82, "resistivity_times_mean_free_path_1e-16_ohm_m2": 9.83, "lowest_plasma_frequency_eV": 4.76, "highest_plasma_frequency_eV": 5.78, "resistivity_times_mean_free_path_along_best_axis_1e-16_ohm_m2": 7.39, "resistivity_times_mean_free_path_along_worst_axis_1e-16_ohm_m2": 11.8, "spin_polarisation_of_current_percent": 18}, "structure": {"cell": {"a": 5.468, "c": 4.367}, "sites": [["W", "1a", 0, 0, 0], ["Cr", "1d", "1/3", "2/3", 0.5], ["Ir", "3j", 0.499, 0.501, 0], ["Ir", "3k", 0.8322, 0.1678, 0.5]], "relaxed_in": "r²SCAN", "starting_structure": "a calculated one from the Open Quantum Materials Database"}, "ground_state": {"method": "r²SCAN", "program": "dft", "energy_above_hull_meV_per_atom": 18, "magnetic_order": "ferromagnetic"}, "notes_on_the_results": {"notes": ["The plasma frequency is 4.76 eV in the ab plane and 5.78 along c, with a root mean square of 5.12.", "The resistivity times λ is 11.8 × 10⁻¹⁶ Ω m² in the ab plane and 7.39 along c, with a harmonic mean of 9.83.", "The mean plasma frequency is 3.93 eV for the majority spin and 3.28 eV for the minority spin, which add in squares. In these sums the two spins have 0.43 and 0.18 states per eV and atom, with root-mean-square velocities of 4.43 and 5.63 × 10⁵ m/s. With one relaxation time, the current's spin polarisation is 18%, in favour of the majority spin."]}, "run_times": {"this_property": ["r²SCAN single point with band energies, 3 runs (8 atoms, 972 k-points, spin-polarised): from 17 s (bands at 72 k-points) to 32 s (bands at 320 k-points) on 16 vCPUs (AMD EPYC), summing to 68 s.", "BoltzTraP2, band interpolation and Boltzmann transport, 2 runs (8 atoms, 16 bands): 13 s (72 irreducible k-points) and 15 s (152 irreducible k-points) on 4 vCPUs (AMD EPYC).", "Together these used 20 vCPU-minutes."]}}